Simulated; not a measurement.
{"formula": "C10H12BN3O2", "space_group": "Pc", "property": "relaxed structure and formation energy", "method": {"name": "r²SCAN+rVV10", "program": "dft", "known_error": "On molecular and organic crystals with hydrogen in our tests, none with a Hubbard U, it put 14 formation energies 0.1 eV per atom below their measured enthalpies, and made volumes 5% too small, on average. Its competing phases and elements may have used any of our builds. Put on one zero, their energies agreed within 0.13 meV per atom in nine of ten, but about one magnetic run in fifty ended in another state."}, "notes": ["The hull is built from a list of measured and predicted phases of these elements, in the same method. Most of those were relaxed by a learned potential and then loosely by DFT, which in a few left the potential's cell as it was.", "The formation energy leaves out zero-point energy, which matters with so much hydrogen, and in our tests those of compounds rich in N–H bonds lay 0.06 to 0.19 eV per atom below their measured enthalpies.", "The cohesive energy is relative to free atoms, and not to free molecules.", "An organic compound can lie far above the hull and still keep, since its bonds change only over high barriers.", "The groups are judged by their atoms' distances, and leave out bonds to metals.", "A label such as C1 counts that element's sites, in the structure's order.", "The formation energy is relative to graphite, H₂ molecules, α-rhombohedral B, O₂ molecules and N₂ molecules.", "Our list of phases has no other structure of this formula, so none was compared.", "In a crystal of molecules, the gap in r²SCAN+rVV10 was typically 35 to 45% narrower than by G₀W₀ in our tests."], "values": {"formation_energy_eV_per_atom": -0.275, "energy_above_hull_meV_per_atom": 203, "cohesive_energy_eV_per_atom": 4.97, "band_gap_eV": 3.11, "gap_is_direct": false, "least_direct_gap_eV": 3.17, "density_g_per_cm3": 1.5, "volume_Å3_per_atom": 8.59, "magnetic_order": "none", "covalent_groups_of_non_metals_per_formula_unit": {"C10H12BN3O2": 1}, "dimensions_of_bonding": 0, "is_polar": true, "nearest_neighbours_Å": {"H–O": 0.98, "H–N": 1.03, "C–H": 1.08, "C–O": 1.23, "C–N": 1.3, "C–C": 1.39, "B–O": 1.45}, "neighbours": {"C1": "1 N at 1.30 Å and 2 C at 1.47 and 1.49 Å", "C2": "2 C at 1.39 and 1.41 Å (119° apart) and 1 B at 1.59 Å", "C3": "1 O at 1.23 Å, 1 N at 1.34 Å (O–C–N 128°) and 1 C at 1.51 Å", "C4": "2 H at 1.09 Å (108° apart), 1 N at 1.49 Å and 1 C at 1.51 Å (N–C–C 107°)", "C5, C6, C7 and C10": "1 H at 1.08 to 1.09 Å and 2 C at 1.39 to 1.40 Å (C–C–C 120 to 121°)", "C8": "3 H at 1.09 Å and 1 C at 1.49 Å", "C9": "3 C (1 at 1.40, 1 at 1.41 and 1 at 1.47 Å)", "H1": "1 O at 0.98 Å, facing 1 N at 1.87 Å (O–H···N 175°)", "H2 and H3": "1 N at 1.03 to 1.04 Å, facing 1 O at 1.77 to 1.79 Å (N–H···O 158 to 173°)", "H4, H5, H6, H7, H8, H9, H10, H11 and H12": "1 C at 1.08 to 1.09 Å", "B": "1 O at 1.45 Å, 2 N at 1.54 and 1.62 Å and 1 C at 1.59 Å", "O1": "1 H at 0.98 Å and 1 B at 1.45 Å", "O2": "1 C at 1.23 Å", "N1": "1 C at 1.30 Å and 1 N at 1.37 Å (C–N–N 116°)", "N2": "1 C at 1.34 Å, 1 N at 1.37 Å and 1 B at 1.54 Å", "N3": "2 H at 1.03 and 1.04 Å (108° apart), 1 C at 1.49 Å and 1 B at 1.62 Å (C–N–B 107°)"}, "lowest_mixture_of_other_formulas": [{"formula": "C", "share_of_atoms": 0.339}, {"formula": "NH3", "space_group": "P2_13", "share_of_atoms": 0.333, "formation_energy_eV_per_atom": -0.365, "structure_is_from": "the Materials Project"}, {"formula": "NH4B3O5", "space_group": "C2/c", "share_of_atoms": 0.155, "formation_energy_eV_per_atom": -1.793, "structure_is_from": "the Materials Project"}, {"formula": "CH4", "space_group": "I-43m", "share_of_atoms": 0.089, "formation_energy_eV_per_atom": -0.258, "structure_is_from": "the Materials Project"}, {"formula": "NH3·H2O", "space_group": "Pbca", "share_of_atoms": 0.083, "formation_energy_eV_per_atom": -0.675}], "energy_above_that_mixture_meV_per_atom": 203}, "structure": {"cell": {"a": 8.449, "b": 5.845, "c": 10.11, "beta": 105.49}, "sites": [["C", "2a", 0, 0.0589, 0], ["C", "2a", 0.0123, 0.4236, 0.1327], ["C", "2a", 0.3885, 0.0991, 0.2255], ["C", "2a", 0.4521, 0.2966, 0.3217], ["C", "2a", 0.6695, 0.4131, 0.0842], ["C", "2a", 0.7472, 0.2469, 0.0264], ["C", "2a", 0.761, 0.4169, 0.6673], ["C", "2a", 0.9, 0.1065, 0.399], ["C", "2a", 0.9188, 0.2481, 0.0517], ["C", "2a", 0.9309, 0.4126, 0.6903], ["H", "2a", 0.2213, 0.292, 0.5359], ["H", "2a", 0.2754, 0.4992, 0.3674], ["H", "2a", 0.3827, 0.3627, 0.7749], ["H", "2a", 0.4672, 0.2403, 0.4273], ["H", "2a", 0.5712, 0.3536, 0.3117], ["H", "2a", 0.5367, 0.4121, 0.0642], ["H", "2a", 0.6737, 0.1169, 0.9617], ["H", "2a", 0.6981, 0.288, 0.7116], ["H", "2a", 0.8156, 0.1996, 0.4446], ["H", "2a", 0.8258, 0.0198, 0.3077], ["H", "2a", 0.9792, 0.2306, 0.3683], ["H", "2a", 1.0015, 0.2779, 0.7537], ["B", "2a", 0.2023, 0.4182, 0.1406], ["O", "2a", 0.2472, 0.4557, 0.5329], ["O", "2a", 0.4565, 0.0896, 0.7364], ["N", "2a", 0.156, 0.0116, 0.0433], ["N", "2a", 0.2487, 0.1651, 0.1349], ["N", "2a", 0.3283, 0.4834, 0.2864]], "relaxed_in": "r²SCAN+rVV10", "before_relaxation": {"source": "a measured one from the Crystallography Open Database", "space_group": "Pc", "cell": {"a": 8.514, "b": 5.925, "c": 10.259, "beta": 105.51}, "sites": [["C", "2a", 0, 0.0605, 0], ["C", "2a", 0.0107, 0.4207, 0.1303], ["C", "2a", 0.382, 0.0979, 0.227], ["C", "2a", 0.4465, 0.2931, 0.3211], ["C", "2a", 0.6709, 0.4097, 0.0827], ["C", "2a", 0.7485, 0.2458, 0.0268], ["C", "2a", 0.7605, 0.4223, 0.6635], ["C", "2a", 0.9018, 0.1012, 0.398], ["C", "2a", 0.919, 0.248, 0.0516], ["C", "2a", 0.9289, 0.4171, 0.6863], ["H", "2a", 0.2288, 0.3228, 0.5423], ["H", "2a", 0.2679, 0.4905, 0.3495], ["H", "2a", 0.3737, 0.3876, 0.7801], ["H", "2a", 0.462, 0.2465, 0.4164], ["H", "2a", 0.5527, 0.3445, 0.3096], ["H", "2a", 0.5556, 0.4073, 0.0657], ["H", "2a", 0.6863, 0.1312, 0.9715], ["H", "2a", 0.7071, 0.3114, 0.7031], ["H", "2a", 0.8278, 0.1857, 0.4385], ["H", "2a", 0.8382, 0.0171, 0.3192], ["H", "2a", 0.9751, 0.2064, 0.3696], ["H", "2a", 0.9897, 0.3008, 0.7411], ["B", "2a", 0.2002, 0.4148, 0.1402], ["O", "2a", 0.248, 0.4607, 0.5354], ["O", "2a", 0.4473, 0.0898, 0.7398], ["N", "2a", 0.1547, 0.0126, 0.0431], ["N", "2a", 0.2468, 0.1656, 0.1363], ["N", "2a", 0.3236, 0.4784, 0.2854]]}}, "measured": ["Measured at 173 K: a = 8.514 Å, b = 5.925 Å, c = 10.259 Å and β = 105.51° (Gu et al., Org. Biomol. Chem., 2017; COD 7155805). The relaxed volume is 3.5% smaller. In the measured cell, the relaxed fractional coordinates put every atom but H within 0.09 Å of its measured place, and every H within 0.21 Å. A measured place of H is often rough, above all where it was found with X-rays, which hardly see H and put it too near the atom that it is bonded to."], "notes_on_the_results": {"notes": ["DFT reaches this structure both by itself and after a learned potential has taken the relaxation's first steps. No distortion of lower symmetry was looked for, except any that an order of spins or orbitals brings, so the crystal may be unstable against one.", "The strongest bonds, judged by their lengths, form separate C₁₀H₁₂BO₂N₃ groups, and the shortest contact between those is H–O at 1.77 Å. Between atoms other than H it is O–N at 2.76 Å.", "No moments survive from a start with parallel spins.", "The band gap is indirect, from the zone-boundary point k = (0.5, 0, 0) to the zone-boundary point k = (0, 0.5, 0). The least direct gap lies at the zone-boundary point k = (0, 0.5, 0). Here k is in the reciprocal axes of the conventional cell."]}, "run_times": {"relaxation_and_ground_state": ["The learned potential PET-MAD, first guess at the structure, which DFT may not use (56 atoms): 37 s on 4 vCPUs (AMD EPYC).", "r²SCAN+rVV10 single point, 2 runs (56 atoms, 24 k-points, spin-polarised): 18 to 21 s each on 16 vCPUs (AMD EPYC).", "r²SCAN+rVV10 relaxation, 4 runs (56 atoms): from 16 s (80 k-points, 2 steps) to 40 s (24 k-points, 12 steps) on 16 vCPUs (AMD EPYC), summing to 1.7 min.", "r²SCAN+rVV10 single point with band energies, 2 runs (56 atoms, 24 k-points): 13 s (bands at 22 k-points) and 19 s (bands at 62 k-points) on 16 vCPUs (AMD EPYC).", "Together these used 48 vCPU-minutes."]}}